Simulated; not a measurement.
{"formula": "LiAgPdBr6", "space_group": "P-31c", "property": "spin–orbit splittings at the band edges", "method": {"name": "r²SCAN with spin–orbit coupling", "program": "dft", "known_error": "In our tests on 11 semiconductors with no atom heavier than tellurium, r²SCAN's split-off energies were typically 5% under the measured ones (in Carrier and Wei, arXiv:cond-mat/0403409), while its gaps are usually too narrow, and its spin splittings have had only one test against measurement (Sakano et al., arXiv:1205.3005)."}, "notes": ["The bands, and so the gap, were made self-consistent with spin–orbit coupling, with no atom moved.", "The crystal has an inversion, which with time reversal keeps every level twofold, so no band's spins are split.", "Coordinates of k are in the reciprocal axes of the conventional cell.", "The remaining notes are on the crystal's structure and ground state.", "r²SCAN+rVV10 puts Cu's and Ag's filled d levels too high, so such a compound's gap is typically 1 to 2 eV too narrow, and can close."], "values": {"r²SCAN_gap_without_the_coupling_eV": 0.6, "r²SCAN_gap_with_the_coupling_eV": 0.51, "valence_top_at": "Γ", "conduction_bottom_at": "near k = (0.39, −0.19, 0.4)", "valence_spin_splitting_meV": 0, "valence_spin_splitting_coefficient_α_eV_Å": 0, "conduction_spin_splitting_meV": 0, "conduction_spin_splitting_coefficient_α_eV_Å": 0}, "structure": {"cell": {"a": 6.556, "c": 12.067}, "sites": [["Li", "2c", "1/3", "2/3", 0.25], ["Ag", "2b", 0, 0, 0], ["Pd", "2d", "2/3", "1/3", 0.25], ["Br", "12i", 0.0187, 0.3606, 0.6297]], "relaxed_in": "r²SCAN+rVV10", "starting_structure": "a calculated one from the Alexandria database"}, "ground_state": {"method": "r²SCAN+rVV10", "program": "dft", "energy_above_hull_meV_per_atom": 15, "magnetic_order": "none"}, "notes_on_the_results": {"notes": ["Without the coupling, neither edge is a threefold level that lies clear of the other bands, so no split-off energy is given."]}, "run_times": {"this_property": ["r²SCAN single point, 2 runs (18 atoms): 11 s (32 k-points) and 15 s (108 k-points) on 4 vCPUs (Intel Xeon).", "r²SCAN single point with band energies, 3 runs (18 atoms, 75 k-points): from 6 s (bands at 43 k-points) to 7 s (bands at 21 k-points) on 16 vCPUs (AMD EPYC), summing to 20 s.", "r²SCAN+SOC single point with band energies (18 atoms, 48 k-points, with a search for the band edges over many further k-points): 17 s on 16 vCPUs (Intel Xeon).", "Together these used 12 vCPU-minutes."]}}